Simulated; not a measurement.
{"formula": "Yb2Pt2Pb", "space_group": "P4/mbm", "property": "relaxed structure and formation energy", "method": {"name": "r²SCAN", "program": "dft", "known_error": "On alloys and other crystals with few anions or none in our tests, it missed measured formation enthalpies by 0.05 eV per atom and volumes by 1.5% on average. Its competing phases and elements may have used any of our builds. Put on one zero, their energies agreed within 0.13 meV per atom in nine of ten, but about one magnetic run in fifty ended in another state."}, "notes": ["The hull is built from a list of measured and predicted phases of these elements, in the same method. Most of those were relaxed by a learned potential and then loosely by DFT, which in a few left the potential's cell as it was.", "In our tests the cohesive energies of 22 transition metals missed by 0.4 eV per atom on average, and a compound carries its elements' errors in proportion.", "Without spin–orbit coupling, which lowers free atoms of Tl, Pb, Bi and Po, the cohesive energy is too high.", "The states at the Fermi level are averaged over about 0.1 eV.", "The formation energy is relative to fcc Yb, fcc Pt and fcc Pb.", "Our list of phases has no other structure of this formula, so none was compared.", "r²SCAN binds trivalent Yb too weakly, by about 0.6 eV for each Yb atom beyond its usual error, and divalent YbCl₂ by 0.4, in our tests against measurement. It also puts Yb's filled 4f levels too high, which narrows the gap of a compound of divalent Yb or closes it."], "caution": "Some of these results are doubtful; see the notes after them.", "structure": {"cell": {"a": 7.698, "c": 3.738}, "sites": [["Yb", "4g", 0.1692, 0.6692, 0], ["Pt", "4h", 0.3713, 0.8713, 0.5], ["Pb", "2b", 0, 0, 0.5]], "relaxed_in": "r²SCAN", "before_relaxation": {"source": "a calculated one from the Materials Project", "space_group": "P4_2/mnm", "cell": {"a": 7.725, "c": 7.524}, "sites": [["Yb", "4f", 0.1567, 0.1567, 0], ["Yb", "4g", 0.3253, 0.6747, 0], ["Pt", "8j", 0.3686, 0.3686, 0.2329], ["Pb", "4d", 0, 0.5, 0.25]]}}, "values": {"formation_energy_eV_per_atom": -0.988, "energy_above_hull_meV_per_atom": 13, "cohesive_energy_eV_per_atom": 4.63, "band_gap_eV": 0.0, "states_at_fermi_level_per_eV_per_atom": 1.08, "unenhanced_sommerfeld_coefficient_mJ_per_K2_per_mol_of_atoms": 2.54, "density_g_per_cm3": 14.14, "volume_Å3_per_atom": 22.15, "magnetic_order": "none", "kind_of_order_is_decided_in_this_method": false, "list_of_orders": [{"order": "no moments", "energy_meV_per_magnetic_atom": 0}, {"order": "spins opposed in all of the Yb–Yb pairs at 4.06 Å (0.2 μB on Yb)", "energy_meV_per_magnetic_atom": 1.2}, {"order": "parallel spins (0.2 μB on Yb)", "energy_meV_per_magnetic_atom": 1.3}], "formation_energy_with_spin_orbit_eV_per_atom": -0.98, "band_gap_with_spin_orbit_eV": 0.0, "states_at_fermi_level_with_spin_orbit_per_eV_per_atom": 1.77, "dimensions_of_bonding": 3, "is_polar": false, "nearest_neighbours_Å": {"Pt–Pt": 2.8, "Yb–Pt": 2.89, "Pt–Pb": 3.03}, "neighbours": {"Yb": "6 Pt (2 at 2.89 and 4 at 2.97 Å) and 4 Pb at 3.42 Å", "Pt": "1 Pt at 2.80 Å, 6 Yb (2 at 2.89 and 4 at 2.97 Å) and 2 Pb at 3.03 Å", "Pb": "4 Pt at 3.03 Å, 8 Yb at 3.42 Å and 2 Pb at 3.74 Å"}, "shortest_distances_of_other_pairs_Å": {"Yb–Yb": 3.68}, "lowest_mixture_of_other_formulas": [{"formula": "YbPtPb", "space_group": "P-62m", "share_of_atoms": 0.6, "formation_energy_eV_per_atom": -0.869, "structure_is_by_analogy": true}, {"formula": "YbPt", "space_group": "Cmcm", "share_of_atoms": 0.4, "formation_energy_eV_per_atom": -1.201, "structure_is_by_analogy": true}], "energy_above_that_mixture_meV_per_atom": 13}, "notes_on_the_results": {"notes": ["DFT reaches this structure both by itself and after a learned potential has taken the relaxation's first steps. No distortion of lower symmetry was looked for, except any that an order of spins or orbitals brings, so the crystal may be unstable against one.", "The values with spin–orbit coupling rest on a further run, with no atom moved. All the others leave it out. The coupling's change in the states at the Fermi level is only rough, above all near a band's edge, since its tetrahedra aren't corrected for the bands' curvature.", "The crystal's relaxation began in space group P4_2/mnm with 20 atoms in the primitive cell, and ended within 0.03 Å of the higher symmetry of space group P4/mbm.", "The YbPt in the mixture lies 7 meV per atom below a measured form, which is in space group Pnma (COD 1523928).", "The relaxed crystal is itself among the listed phases, one from the Materials Project, and the Materials Project or the COD lists a sample in that entry's space group, which needn't be the relaxed crystal's.", "The magnetic order is undecided, since the lowest states are too close to rank with confidence. One of them has a net moment of 0.5 μB per formula unit, and the values are for another.", "This is the lowest state found from seven collinear starts. The list's distances and energies, per Yb, are from rougher runs with fewer k-points, on the structure relaxed from parallel spins. With the two compared states relaxed and with the full k-points, this state lies 0.6 meV per Yb below parallel spins.", "Spin–orbit coupling's change in the states at the Fermi level is so large that it may come from a sharp peak in the density of states, and is then unreliable."]}, "run_times": {"relaxation_and_ground_state": ["r²SCAN single point, 8 runs: from 22 s (10 atoms, 400 k-points) to 44 s (20 atoms, 3×3×3 k-mesh, spin-polarised) on 4 vCPUs (AMD EPYC), summing to 4.0 min.", "r²SCAN single point, 107 runs (spin-polarised): from 11 s to 6.4 min (both of those: 20 atoms, 5×5×5 k-mesh, light settings) on 16 vCPUs, summing to 1.9 h.", "r²SCAN relaxation, 25 runs: from 12 s (20 atoms, 5×5×5 k-mesh, 2 steps) to 4.8 min (20 atoms, 5×5×5 k-mesh, spin-polarised, 6 steps) on 16 vCPUs, summing to 32 min.", "r²SCAN single point with band energies (10 atoms, 192 k-points, bands at 106 k-points): 12 s on 16 vCPUs (AMD EPYC).", "r²SCAN single point with density of states (10 atoms, 108 k-points, 864-point k-mesh for the density of states): 38 s on 4 vCPUs (AMD EPYC).", "r²SCAN+SOC single point with density of states (10 atoms, 108 k-points, 864-point k-mesh for the density of states): 24 s on 16 vCPUs (AMD EPYC).", "Together these used 40 vCPU-hours."]}}